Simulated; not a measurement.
{"formula": "Ag3Zn7Al2", "space_group": "P2/m", "property": "electric field gradients and quadrupole couplings", "method": {"name": "r²SCAN", "program": "dft", "known_error": "In our tests on 74 crystals, 83 quadrupole couplings of various elements lay typically 10% from the measured ones, and within 25% four times in five, though small ones can be far off."}, "notes": ["The gradients are for atoms at rest. Vzz is the tensor's principal value of largest size. A coupling is the size of eQVzz/h, for the isotope's tabulated quadrupole moment Q (Stone, IAEA, INDC(NDS)-0833, 2021). A site's number counts its element's sites in the structure's order."], "structure": {"cell": {"a": 4.427, "b": 2.752, "c": 15.867, "beta": 97.99}, "sites": [["Ag", "1a", 0, 0, 0], ["Ag", "2n", 0.2973, 0.5, 0.6232], ["Zn", "1e", 0.5, 0.5, 0], ["Zn", "2m", 0.233, 0, 0.4614], ["Zn", "2m", 0.2923, 0, 0.8517], ["Zn", "2n", 0.2193, 0.5, 0.1557], ["Al", "2m", 0.1681, 0, 0.2963]], "relaxed_in": "r²SCAN", "starting_structure": "a calculated one from the Alexandria database"}, "values": {"sites": {"Ag1": {"Vzz_1e21_V_per_m2": 6.79, "asymmetry": 0.11}, "Ag2": {"Vzz_1e21_V_per_m2": -4.26, "asymmetry": 0.74}, "Zn1": {"Vzz_1e21_V_per_m2": 5.35, "asymmetry": 0.13, "isotope": "67Zn", "quadrupole_coupling_size_MHz": 15.8, "highest_NQR_line_MHz": 4.72}, "Zn2": {"Vzz_1e21_V_per_m2": 1.79, "asymmetry": 0.74, "isotope": "67Zn", "quadrupole_coupling_size_MHz": 5.29, "highest_NQR_line_MHz": 1.46}, "Zn3": {"Vzz_1e21_V_per_m2": 4.2, "asymmetry": 0.13, "isotope": "67Zn", "quadrupole_coupling_size_MHz": 12.4, "highest_NQR_line_MHz": 3.7}, "Zn4": {"Vzz_1e21_V_per_m2": -1.82, "asymmetry": 0.62, "isotope": "67Zn", "quadrupole_coupling_size_MHz": 5.37, "highest_NQR_line_MHz": 1.51}, "Al": {"Vzz_1e21_V_per_m2": 1.25, "asymmetry": 0.43, "Vzz_axis": "along a", "isotope": "27Al", "quadrupole_coupling_size_MHz": 4.42, "highest_NQR_line_MHz": 1.28}}}, "ground_state": {"method": "r²SCAN", "program": "dft", "energy_above_hull_meV_per_atom": 101, "magnetic_order": "none"}, "notes_on_the_results": {"notes": ["By Löwdin's projections, Al's p orbital along the axis of Vzz holds 0.97 electrons, and the two across it 0.98 each on average. These counts move charge from anions to cations, so they compare only between sites with like neighbours, and to about 0.03 electron. In our tests an imbalance of under 0.2 electron followed the gradient poorly.", "At Ag1, Ag2, Zn1, Zn2, Zn3 and Zn4, a coarser mesh of k-points may change the gradient by up to a quarter, or by 0.04 × 10²¹ V/m² where it is small."]}, "run_times": {"this_property": ["r²SCAN single point with electric field gradients, 2 runs (12 atoms): 20 s (504 k-points) and 33 s (990 k-points) on 16 vCPUs (Intel Xeon).", "r²SCAN single point (12 atoms, 504 k-points): 29 s on 16 vCPUs (Intel Xeon).", "Together these used 22 vCPU-minutes."]}}